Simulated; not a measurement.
{"formula": "MnB4", "space_group": "P2_1/c", "property": "magnetic order and moments", "units": {"net spin moment": "μB per formula unit", "spin moment of Mn": "μB"}, "notes": ["An atom's calculated moment is the spin within a sphere whose radius is about 0.4 of its shortest bond. That isn't what is measured: in an ionic crystal it leaves out part of the ion's spin, a tenth in one test. So no difference from a measured moment is worked out.", "A ground state's magnetic order is among collinear orders.", "A ground state's net spin moment is of the spins alone.", "A ground state's spin moment of Mn is of the spin within an atomic sphere.", "A hybrid's magnetic order is among a few collinear orders from r²SCAN's search.", "The starting structure is a calculated one from the Materials Project, with 20 atoms in the primitive cell.", "Each ground state has the lowest of a few collinear magnetic orders, which needn't be the real crystal's.", "A method without structure_from relaxed the crystal itself. Its time sums all of its runs on this crystal, with any search of magnetic orders. A method with structure_from starts from that ground state, whose runs its time leaves out, and so does one with relaxed_again_from, which then relaxes the crystal by its own method. Runs on elements and free atoms, which many crystals share, are mostly left out too. Machines differ, so like runs' times can differ severalfold. K-points are counted before symmetry."], "calculated": {"the local density approximation": [{"method": "LDA", "program": "our DFT code", "values": {"magnetic order": "none", "net spin moment": 0.0, "spin moment of Mn": 0.0}, "vCPU_hours": 1.4, "longest_run": "Our DFT code, LDA single point with band energies (20 atoms, 336 k-points, bands at 1,550 k-points): 57 s on 16 vCPUs (Intel Xeon)"}], "GGAs": [{"method": "AM05", "program": "VASP 6.6.1", "values": {"magnetic order": "none", "net spin moment": 0.0, "spin moment of Mn": 0.0}}, {"method": "BLYP", "program": "our DFT code", "values": {"magnetic order": "none", "net spin moment": 0.0, "spin moment of Mn": 0.0}, "vCPU_hours": 1.4, "longest_run": "Our DFT code, BLYP single point (40 atoms, 96 k-points, spin-polarised, light settings): 43 s on 16 vCPUs (AMD EPYC)"}, {"method": "PBE", "program": "our DFT code", "values": {"magnetic order": "none", "net spin moment": 0.0, "spin moment of Mn": 0.0}, "vCPU_hours": 1.6, "longest_run": "Our DFT code, PBE single point with band energies (20 atoms, 300 k-points, bands at 408 k-points): 40 s on 16 vCPUs (AMD EPYC)"}, {"method": "PBEsol", "program": "our DFT code", "values": {"magnetic order": "none", "net spin moment": 0.0, "spin moment of Mn": 0.0}, "vCPU_hours": 1.3, "longest_run": "Our DFT code, PBEsol single point with band energies (20 atoms, 300 k-points, bands at 1,531 k-points): 44 s on 16 vCPUs (AMD EPYC)"}, {"method": "revPBE", "program": "our DFT code", "values": {"magnetic order": "none", "net spin moment": 0.0, "spin moment of Mn": 0.0}, "vCPU_hours": 1.4, "longest_run": "Our DFT code, revPBE single point with band energies (20 atoms, 300 k-points, bands at 1,479 k-points): 76 s on 16 vCPUs (AMD EPYC)"}, {"method": "RPBE", "program": "our DFT code", "values": {"magnetic order": "none", "net spin moment": 0.0, "spin moment of Mn": 0.0}, "vCPU_hours": 1.5, "longest_run": "Our DFT code, RPBE single point with band energies (20 atoms, 300 k-points, bands at 1,479 k-points): 52 s on 16 vCPUs (Intel Xeon)"}], "GGAs with dispersion forces": [{"method": "BEEF-vdW", "program": "VASP 6.6.1", "values": {"magnetic order": "none", "net spin moment": 0.0, "spin moment of Mn": 0.0}}, {"method": "optB86b-vdW", "program": "VASP 6.6.1", "values": {"magnetic order": "none", "net spin moment": 0.0, "spin moment of Mn": 0.0}}, {"method": "optB88-vdW", "program": "VASP 6.6.1", "values": {"magnetic order": "none", "net spin moment": 0.0, "spin moment of Mn": 0.0}}, {"method": "PBE+D3", "program": "our DFT code", "values": {"magnetic order": "none", "net spin moment": 0.0, "spin moment of Mn": 0.0}, "vCPU_hours": 1.2, "longest_run": "Our DFT code, PBE+D3 single point with band energies (20 atoms, 300 k-points, bands at 1,531 k-points): 31 s on 16 vCPUs (AMD EPYC)"}, {"method": "rev-vdW-DF2", "program": "VASP 6.6.1", "values": {"magnetic order": "none", "net spin moment": 0.0, "spin moment of Mn": 0.0}}, {"method": "revPBE+D3", "program": "our DFT code", "values": {"magnetic order": "none", "net spin moment": 0.0, "spin moment of Mn": 0.0}, "vCPU_hours": 1.4, "longest_run": "Our DFT code, revPBE+D3 single point (40 atoms, 132 k-points, spin-polarised, light settings): 60 s on 16 vCPUs (Intel Xeon)"}, {"method": "rVV10", "program": "VASP 6.6.1", "values": {"magnetic order": "none", "net spin moment": 0.0, "spin moment of Mn": 0.0}}, {"method": "vdW-DF-cx", "program": "VASP 6.6.1", "values": {"magnetic order": "none", "net spin moment": 0.0, "spin moment of Mn": 0.0}}, {"method": "vdW-DF2", "program": "VASP 6.6.1", "values": {"magnetic order": "none", "net spin moment": 0.0, "spin moment of Mn": 0.0}}, {"method": "vdW-DF3-opt2", "program": "VASP 6.6.1", "values": {"magnetic order": "none", "net spin moment": 0.0, "spin moment of Mn": 0.0}}], "meta-GGAs": [{"method": "LAK", "program": "VASP 6.6.1", "qualified_as": {"net spin moment": "in its own antiferromagnetic order"}, "values": {"magnetic order": "antiferromagnetic", "net spin moment": 0.0, "spin moment of Mn": 0.88}}, {"method": "MS2", "program": "VASP 6.6.1", "qualified_as": {"net spin moment": "in its own antiferromagnetic order"}, "notes": ["In our tests on magnetic metals, MS2's runs in VASP on one structure settled in states up to 0.17 eV per atom apart."], "values": {"magnetic order": "antiferromagnetic", "net spin moment": 0.0, "spin moment of Mn": 0.45}}, {"method": "revTPSS", "program": "VASP 6.6.1", "values": {"magnetic order": "none", "net spin moment": 0.0, "spin moment of Mn": 0.0}}, {"method": "r²SCAN", "program": "our DFT code", "qualified_as": {"net spin moment": "in its own antiferromagnetic order"}, "notes": ["In our tests r²SCAN made most magnetic metals' net moments too large, a few by over half. A weak moment can be several times too large, and even a large one may not be real."], "values": {"magnetic order": "antiferromagnetic", "net spin moment": 0.0, "spin moment of Mn": 0.73}, "vCPU_hours": 3.2, "longest_run": "Our DFT code, r²SCAN single point (20 atoms, 252 k-points, spin-polarised, light settings): 55 s on 16 vCPUs (Intel Xeon)"}, {"method": "r²SCAN", "program": "VASP 6.6.1", "qualified_as": {"net spin moment": "in its own antiferromagnetic order"}, "notes": ["In our tests r²SCAN made most magnetic metals' net moments too large, a few by over half. A weak moment can be several times too large, and even a large one may not be real."], "values": {"magnetic order": "antiferromagnetic", "net spin moment": 0.0, "spin moment of Mn": 0.74}}, {"method": "r²SCAN+D3", "program": "our DFT code", "qualified_as": {"net spin moment": "in its own antiferromagnetic order"}, "notes": ["In our tests, without D3, r²SCAN made most magnetic metals' net moments too large, a few by over half. A weak moment can be several times too large, and even a large one may not be real."], "values": {"magnetic order": "antiferromagnetic", "net spin moment": 0.0, "spin moment of Mn": 0.72}, "vCPU_hours": 3.4, "longest_run": "Our DFT code, r²SCAN+D3 relaxation (20 atoms, 256 k-points, spin-polarised, 5 steps): 48 s on 16 vCPUs (Intel Xeon)"}, {"method": "r²SCAN+D4", "program": "our DFT code", "qualified_as": {"net spin moment": "in its own antiferromagnetic order"}, "notes": ["In our tests, without D4, r²SCAN made most magnetic metals' net moments too large, a few by over half. A weak moment can be several times too large, and even a large one may not be real."], "values": {"magnetic order": "antiferromagnetic", "net spin moment": 0.0, "spin moment of Mn": 0.72}, "vCPU_hours": 3.5, "longest_run": "Our DFT code, r²SCAN+D4 single point (40 atoms, 132 k-points, spin-polarised, light settings): 56 s on 16 vCPUs (AMD EPYC)"}, {"method": "r²SCAN+rVV10", "program": "our DFT code", "qualified_as": {"net spin moment": "in its own antiferromagnetic order"}, "notes": ["In our tests, without rVV10, r²SCAN made most magnetic metals' net moments too large, a few by over half. A weak moment can be several times too large, and even a large one may not be real."], "values": {"magnetic order": "antiferromagnetic", "net spin moment": 0.0, "spin moment of Mn": 0.73}, "vCPU_hours": 4.0, "longest_run": "Our DFT code, r²SCAN+rVV10 relaxation (20 atoms, 256 k-points, spin-polarised, 6 steps): 2.2 min on 16 vCPUs (AMD EPYC)"}, {"method": "SCAN", "program": "VASP 6.6.1", "qualified_as": {"magnetic order": "undecided", "net spin moment": "in its own antiferromagnetic order"}, "values": {"magnetic order": "antiferromagnetic", "net spin moment": 0.0, "spin moment of Mn": 0.31}}], "hybrid functionals": [{"method": "B3LYP", "program": "our DFT code", "qualified_as": {"magnetic order": "its energy against the other sort of order wasn't established", "net spin moment": "in its own antiferromagnetic order"}, "values": {"magnetic order": "antiferromagnetic", "net spin moment": 0.0, "spin moment of Mn": 0.78}, "vCPU_hours": 43, "longest_run": "Our DFT code, B3LYP relaxation (20 atoms, 96 k-points, spin-polarised, 12 steps): 75 min on 16 vCPUs (Intel Xeon)"}, {"method": "HSE06", "program": "our DFT code", "qualified_as": {"magnetic order": "its energy against the other sort of order wasn't established", "net spin moment": "in its own antiferromagnetic order"}, "values": {"magnetic order": "antiferromagnetic", "net spin moment": 0.0, "spin moment of Mn": 0.88}, "vCPU_hours": 39, "longest_run": "Our DFT code, HSE06 relaxation (20 atoms, 96 k-points, spin-polarised, 9 steps): 47 min on 16 vCPUs (Intel Xeon)"}, {"method": "HSE06+D3", "program": "our DFT code", "qualified_as": {"magnetic order": "its energy against the other sort of order wasn't established", "net spin moment": "in its own antiferromagnetic order"}, "values": {"magnetic order": "antiferromagnetic", "net spin moment": 0.0, "spin moment of Mn": 0.83}, "vCPU_hours": 32, "longest_run": "Our DFT code, HSE06+D3 relaxation (20 atoms, 96 k-points, spin-polarised, 9 steps): 25 min on 16 vCPUs (AMD EPYC)"}, {"method": "HSEsol", "program": "our DFT code", "qualified_as": {"magnetic order": "its energy against the other sort of order wasn't established", "net spin moment": "in its own antiferromagnetic order"}, "values": {"magnetic order": "antiferromagnetic", "net spin moment": 0.0, "spin moment of Mn": 0.84}, "vCPU_hours": 36, "longest_run": "Our DFT code, HSEsol relaxation (20 atoms, 96 k-points, spin-polarised, 10 steps): 53 min on 16 vCPUs (Intel Xeon)"}, {"method": "PBE0", "program": "our DFT code", "qualified_as": {"magnetic order": "its energy against the other sort of order wasn't established", "net spin moment": "in its own antiferromagnetic order"}, "values": {"magnetic order": "antiferromagnetic", "net spin moment": 0.0, "spin moment of Mn": 0.85}, "vCPU_hours": 37, "longest_run": "Our DFT code, PBE0 relaxation (20 atoms, 96 k-points, spin-polarised, 7 steps): 39 min on 16 vCPUs (Intel Xeon)"}, {"method": "r²SCAN0", "program": "our DFT code", "qualified_as": {"magnetic order": "its energy against the other sort of order wasn't established", "net spin moment": "in its own antiferromagnetic order"}, "values": {"magnetic order": "antiferromagnetic", "net spin moment": 0.0, "spin moment of Mn": 1.01}, "vCPU_hours": 77, "longest_run": "Our DFT code, r²SCAN0 relaxation (20 atoms, 96 k-points, spin-polarised, 9 steps): 55 min on 16 vCPUs (Intel Xeon)"}, {"method": "r²SCANh", "program": "our DFT code", "qualified_as": {"magnetic order": "its energy against the other sort of order wasn't established", "net spin moment": "in its own antiferromagnetic order"}, "values": {"magnetic order": "antiferromagnetic", "net spin moment": 0.0, "spin moment of Mn": 0.84}, "vCPU_hours": 39, "longest_run": "Our DFT code, r²SCANh relaxation (20 atoms, 96 k-points, spin-polarised, 9 steps): 64 min on 16 vCPUs (Intel Xeon)"}]}, "without_a_value": [{"methods": ["PBE+U in our DFT code"], "why": "Our set-up doesn't run it: PBE+U's Hubbard U and elements' energies were fitted to oxides, and don't hold in an alloy."}, {"methods": ["OFR2 in VASP"], "why": "Our set-up doesn't run it."}], "notes_on_the_results": {"notes_on_several_methods": [{"methods": ["LAK", "MS2", "r²SCAN", "r²SCAN+D3", "r²SCAN+D4", "r²SCAN+rVV10", "B3LYP", "HSE06", "HSE06+D3", "HSEsol", "PBE0", "r²SCAN0", "r²SCANh"], "note": "Its relaxed structure has space group Pnnm."}]}}